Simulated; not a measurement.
{"formula": "Li2Mn3SnO8", "space_group": "Cmc2_1", "property": "orbital make-up of the electronic states", "method": {"name": "r²SCAN+U (U = 1.7 eV on Mn), with Löwdin's projections of the states", "program": "our DFT code", "known_error": "In our tests on eleven compounds of Cr to Ni, VASP's U, which acts on other orbitals than our DFT code's, gave the d states 1 to 9 points more of the valence edge, in one made the lowest empty state another band's, and moved the d states' centre up by up to 0.4 eV and the anion's p down by up to 0.6 in the five where those were compared, while another choice of orbitals often changes a share by 10 to 60% of itself."}, "notes": ["Our DFT code projects the states on free atoms' orbitals, made orthogonal by Löwdin's method, and our own script averages over energy, so counts and shares are approximate.", "A shell's centre is the mean energy of the middle 80% of its filled states, over all its element's atoms, and its marks are the means around their 10% and 90% points. Its count includes its share of the bonds, so a formally empty shell has one too.", "What a shell has below the lowest energy that is counted, as in the 2s bands of N, O and F, is left out, so its count can be short.", "Energies are from the valence-band top, and states are counted down to −12 eV, or −17 for Sn 5s. A shell may have gaps between its marks, so its centre is a mean and needn't be a level. Weight in a distant band can pull a mark far out, and the centre too.", "The U lowers the filled states of the shell that it acts on and raises the empty ones, so these figures depend on its size.", "The shares of the highest filled and the lowest empty state are means over any states that are degenerate with them. Those within 0.3 eV can differ, since a flatter band nearby can outweigh that state.", "The rest of the states lies in shells that aren't named, such as most elements' outer s, or in no orbital, as between the atoms. Most metals' empty p shells aren't projected on, so their neighbours' counts and shares take in part of that weight.", "These states are calculated without spin–orbit coupling, which would split Sn 5p.", "The remaining notes are on the crystal's structure and ground state.", "In our tests on oxides, the gap in r²SCAN with a U missed measured ones by 0.5 eV on average, and was about as often too wide as too narrow.", "r²SCAN+U can choose the wrong magnetic order, or give one to a crystal that really has none."], "caution": "The crystal's structure or ground state is in some doubt; see the notes after the results.", "structure": {"cell": {"a": 5.736, "b": 10.485, "c": 9.636}, "sites": [["Li", "4a", 0, 0.0118, 0], ["Li", "4a", 0, 0.3473, 0.0944], ["Mn", "4a", 0, 0.1718, 0.7771], ["Mn", "8b", 0.2469, 0.4179, 0.7766], ["Sn", "4a", 0, 0.3156, 0.5012], ["O", "4a", 0, 0.0072, 0.6875], ["O", "4a", 0, 0.1454, 0.3924], ["O", "4a", 0, 0.332, 0.8761], ["O", "4a", 0, 0.4718, 0.6501], ["O", "8b", 0.2222, 0.2403, 0.6529], ["O", "8b", 0.2361, 0.0993, 0.8958]], "relaxed_in": "r²SCAN+U (U = 1.7 eV on Mn)", "starting_structure": "a calculated one from the Alexandria database"}, "values": {"filled_shells": {"Mn 3d": {"electrons_per_atom": 4.9, "centre_eV": -4.19, "lower_mark_eV": -6.4, "upper_mark_eV": -1.6}, "Sn 5s": {"electrons_per_atom": 0.6, "centre_eV": -7.28, "lower_mark_eV": -8.0, "upper_mark_eV": -4.3}, "Sn 5p": {"electrons_per_atom": 0.9, "centre_eV": -4.92, "lower_mark_eV": -6.5, "upper_mark_eV": -2.7}, "O 2p": {"electrons_per_atom": 5.1, "centre_eV": -3.62, "lower_mark_eV": -6.1, "upper_mark_eV": -1.7}}, "shares_within_0.3_eV_of_the_valence_band_top_percent": {"O 2p": 54, "Mn 3d": 41, "Sn 5p": 1, "the rest": 4}, "shares_within_0.3_eV_of_the_conduction_band_bottom_percent": {"Mn 3d": 57, "O 2p": 34, "Sn 5s": 1, "Sn 5p": 1, "the rest": 7}, "shares_of_the_highest_filled_state_percent": {"O 2p": 57, "Mn 3d": 39, "the rest": 3}, "shares_of_the_lowest_empty_state_percent": {"Mn 3d": 57, "O 2p": 31, "Sn 5p": 2, "Sn 5s": 1, "the rest": 9}, "other_spins_edge_below_the_valence_band_top_eV": 0.05, "other_spins_edge_above_the_conduction_band_bottom_eV": 0.17, "top_and_bottom_have_opposite_spins": false}, "ground_state": {"method": "r²SCAN+U", "program": "our DFT code", "energy_above_hull_meV_per_atom": 11, "magnetic_order": "ferrimagnetic", "kind_of_order_is_decided_in_this_method": false}, "notes_on_the_results": {"notes": ["The remaining notes are on the crystal's structure and ground state.", "Learned potentials relaxed some other structures of this formula and put them higher, and DFT didn't calculate them, so one may still be lower.", "The magnetic order is undecided, since the lowest states are too close to rank with confidence.", "The electrons with a U may settle in several states, and this is the lowest that a search found in this cell."]}, "run_times": {"this_property": ["Our DFT code, r²SCAN+U single point with density of states (28 atoms, 75 k-points, 726-point k-mesh for the density of states, spin-polarised): 4.7 min on 16 vCPUs (Intel Xeon)."]}}